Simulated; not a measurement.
{"formula": "Cu2ZnSnSe4", "space_group": "I-42m", "property": "the electronic and static permittivities, Born charges and optical vibrations at Γ", "method": {"name": "the dielectric response, starting from the crystal as relaxed in r²SCANh", "program": "our DFT code", "as_run": ["Our DFT code calculated the response to a field and the vibrations at Γ by perturbation theory in r²SCANh, for the relaxed crystal. The force constants come from a coarser k-mesh than usual, on which soft polar vibrations come out too soft."], "in_general": "Perturbation theory gives the electronic permittivity and, except in most magnets, the Born charges. Where it can't take the ground state's functional, another stands in. Harmonic vibrations give the ions' part. Against measurements, r²SCAN's electronic permittivity was typically 5% off (HSE06's 2%), at worst 31% high or 66% low, and the top frequency 3%. Across 120 crystals, r²SCAN's static permittivity was typically 4% off below 20, and 21% above. Our DFT code gives the electrons' response and force constants. A repeat uses VASP. Our own scripts take slopes where runs give only forces or Berry phases, impose symmetry and sum rules, find the modes, and apply Gonze and Lee's formulas."}, "caution": "Some of these results are doubtful; see the notes after them.", "structure": {"cell": {"a": 5.678, "c": 11.429}, "sites": [["Cu", "4d", 0, 0.5, 0.25], ["Zn", "2a", 0, 0, 0], ["Sn", "2b", 0, 0, 0.5], ["Se", "8i", 0.2425, 0.2425, 0.1328]], "relaxed_in": "r²SCANh", "starting_structure": "a calculated one from the Materials Project"}, "values": {"electronic_permittivity": null, "static_permittivity": null, "refractive_index": null, "birefringence": null, "lowest_optical_vibration_at_Γ_in_cm⁻¹": null, "highest_vibration_at_Γ_without_the_longitudinal_shift_in_cm⁻¹": null, "highest_vibration_at_Γ_with_the_longitudinal_shift_in_cm⁻¹": null}, "notes_on_the_results": {"notes": ["Our DFT code calculated the response to a field and the vibrations at Γ by perturbation theory in r²SCANh, for the relaxed crystal. The force constants come from a coarser k-mesh than usual, on which soft polar vibrations come out too soft.", "This tool's values are printed only as calculated, and are too unsure to count as results. The response to a field didn't converge with the k-points of our usual mesh, and no finer one was run.", "Electronic permittivity ε∞, with the ions held: 8.50 in the plane of a and b and 9.21 along c, with a mean of 8.73. Well below the gap and above the vibrations, the mean gives a refractive index of 2.955, and the birefringence is 0.120, with the higher index for a field along c.", "Born charges in e, as means over directions: Cu +1.02, Zn +2.19 (principal values +1.78, +2.40 and +2.40), Sn +2.91, Se −1.79 (principal values −2.54, −1.61 and −1.21).", "Static permittivity, with the ions free and the cell held: 11.4 in the plane of a and b and 10.9 along c, with a mean of 11.2. Of the 2.51 that the ions add to the mean, 1.02 comes from the vibration at 179 cm⁻¹ (kinetic energy 52% Se and 41% Cu), 0.46 from that at 196 cm⁻¹ (62% Se and 30% Zn) and 0.41 from that at 224 cm⁻¹ (59% Se and 40% Sn). The lowest vibration that adds 0.1 or more is at 143 cm⁻¹ (79% Cu and 13% Se), and adds 0.14. The polar vibrations' mean frequency, weighted by what each adds and taken over inverse squares, is 191 cm⁻¹. That leaves out those under 143 cm⁻¹, which together add only 0.05.", "Optical vibrations at Γ, without the longitudinal shift, in cm⁻¹: 57* (×2), 66, 81*, 87* (×2), 143*, 150* (×2), 172, 179* (×2), 181, 193, 196* (×2), 203, 220*, 224* (×2), 237*. Those marked * are infrared-active. The lowest one's kinetic energy is 36% Cu, 35% Se, 15% Sn and 14% Zn, and the highest one's 56% Se and 43% Sn. With the field that a long polar wave brings, the highest frequency in any direction is 248 cm⁻¹, and that vibration's kinetic energy is 47% Se, 42% Sn and 11% Zn."], "on_the_method": {"caveats": ["This tool's values are printed only as calculated, and are too unsure to count as results.", "This is the stannite ordering. Neutron studies find the kesterite ordering, with Cu and Zn partly mixed."]}}, "run_times": {"this_calculation": ["Our DFT code, r²SCANh DFPT Γ-point phonons with their ground state (8 atoms, 32 k-points): 17 min on 16 vCPUs (Intel Xeon).", "Our DFT code, r²SCANh single point (8 atoms, 75 k-points): 17 s on 16 vCPUs (AMD EPYC).", "Our DFT code, r²SCANh DFPT permittivity and Born charges with their ground state (8 atoms, 75 k-points): 7.3 min on 32 vCPUs (AMD EPYC).", "Together these used 8.5 vCPU-hours."]}}